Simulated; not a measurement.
{"formula": "ScAl7N8", "space_group": "Cm", "property": "vacancy", "of": {"defect": "Sc vacancy", "charge": 0}, "method": {"name": "r²SCAN supercell, relaxed in a fixed cell", "program": "dft", "known_error": "In 25 pure metals the vacancy's energy was 0.3 eV from the measured one on average and up to 1.1 eV off, and five vacancies other than O's in compounds with a gap were 0.2 to 1.1 eV too low; no alloy or metallic compound was checked, and of magnetic compounds only two oxides, whose O vacancies were 0.3 and 0.9 eV too high."}, "notes": ["It is in a supercell of 96 atoms that repeats every 10.0 Å.", "In the compound the chemical potential of Sc is at most its element's, and wherever it is lower, the vacancy costs less by as much.", "Only the neutral defect was calculated, though in a crystal with a gap a charged one may cost less.", "The remaining notes are on the crystal's structure and ground state.", "The gap in r²SCAN is typically 20 to 30% too narrow, by our tests."], "caution": "Some of these results are doubtful; see the notes after them.", "values": {"formation_energy_with_its_atom_put_in_its_element_eV": 9.19, "the_same_with_no_atom_moved_eV": 9.58, "element_as": "hcp Sc (space group P6_3/mmc, ferromagnetic in r²SCAN, unlike the real metal; the moments lower that metal by about 40 meV per Sc atom)", "change_of_net_moment_muB": 3.0}, "structure": {"cell": {"a": 10.037, "b": 6.321, "c": 7.426, "beta": 132.42}, "sites": [["Sc", "2a", 0, 0, 0], ["Al", "2a", 0.0914, 0, 0.6677], ["Al", "2a", 0.5068, 0, 0.0055], ["Al", "2a", 0.5827, 0, 0.6645], ["Al", "4b", 0.2544, 0.253, 0.5017], ["Al", "4b", 0.3413, 0.2476, 0.1728], ["N", "2a", 0.2063, 0, 1.0004], ["N", "2a", 0.2828, 0, 0.6683], ["N", "2a", 0.7004, 0, 0.0034], ["N", "2a", 0.762, 0, 0.6476], ["N", "4b", 0.0329, 0.2643, 0.1804], ["N", "4b", 0.4455, 0.2523, 0.5033]], "relaxed_in": "r²SCAN", "starting_structure": "an ordered model of a disordered alloy, made by putting other elements into a structure from the Materials Project or the Crystallography Open Database and relaxing it with the learned potential PET-OMat"}, "ground_state": {"method": "r²SCAN", "program": "dft", "energy_above_hull_meV_per_atom": 84, "magnetic_order": "none"}, "notes_on_the_results": {"notes": ["Relaxing moves the nearest atoms: 4 N by 0.02 Å outwards on average.", "The crystal's gap in r²SCAN is 4.65 eV, and the vacancy leaves 1.0 electrons in it, about 0.6 eV above the valence band, and 3.0 empty states in it, about 1.8 eV above the valence band.", "Many real oxides, nitrides and halides trap a hole on one or two anions beside a cation's vacancy, and a functional without exact exchange tends to spread it. So such a vacancy's empty levels may lie much deeper in the gap, and nothing here shows that it is a shallow acceptor.", "A learned potential (PET-OMat) gave DFT its first guess, and found no other low minimum by pushing the atoms around this vacancy. Four further starting structures for DFT had a new bond between two of the vacancy's anions. Those gave no clearly lower form. Also relaxed: the same site from a starting structure with bonded anions, 2.45 eV higher (its largest move is N's 1.08 Å, its shortest new contact is N–N at 1.40 Å and its highest filled level lies about 1.5 eV above the valence band)."]}, "run_times": {"this_property": ["The learned potential PET-OMat, relaxations of a supercell with a vacancy (95 atoms, 1 defect position): 52 s on 16 vCPUs (AMD EPYC).", "r²SCAN relaxation in a fixed cell, 11 runs (6 k-points): from 21 s (96 atoms, 5 steps) to 53 s (95 atoms, spin-polarised, 5 steps) on 16 vCPUs (AMD EPYC), summing to 8.1 min.", "r²SCAN single point, 16 runs (95 atoms, spin-polarised): from 23 s (6 k-points) to 74 s (3×3×3 k-mesh) on 16 vCPUs (AMD EPYC), summing to 9.3 min.", "r²SCAN single point, 2 runs (16 atoms): 9 s (36 k-points) and 15 s (162 k-points) on 4 vCPUs (AMD EPYC).", "Together these used 4.9 vCPU-hours.", "Its runs, timed or not, include those on the perfect crystal, but not any shared ones behind its element's energy."]}}